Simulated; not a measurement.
{"formula": "ZnIn2SnP4", "space_group": "I-42m", "property": "point defect", "of": {"defect": "In on Zn's site"}, "method": {"name": "DD-RSH-CAM supercell at one k-point, with the atoms held where r²SCAN left them after a search in PBEsol, and corrected for its size", "program": "VASP 6.6.1, with our DFT code for the band gap and the permittivities, and pydefect 0.10.1 for the correction", "known_error": "This sort of defect wasn't checked systematically, but donors' levels deeper than 0.1 eV were 0.4 eV from measured ones on average, and anion vacancies' 0.2 eV."}, "notes": ["Charges from +1 to −1 were calculated, in a supercell of 48 atoms whose images lie 10.8 Å apart. There, at one mean-value k-point, away from Γ, VASP relaxed nine defect structures with PBEsol, and then, with r²SCAN, the best at each charge that the defect held. A relaxation stops, often at its first step in the second functional, once it is predicted to gain under 4 meV more in the first or 8 meV in the second, and that gain is counted. One that runs out of steps may have up to 50 meV left. The size correction (after Kumagai and Oba) uses a static permittivity of 12.8.", "Only the nearest neighbours are listed, so longer bonds may be left out.", "A shallow level's depth isn't the hybrid's own, since the model takes its mass and permittivity from the study in r²SCAN."], "caution": "Some of these results are doubtful; see the notes after them.", "structure": {"cell": {"a": 5.775, "c": 11.587}, "sites": [["Zn", "2a", 0, 0, 0], ["In", "4d", 0, 0.5, 0.25], ["Sn", "2b", 0, 0, 0.5], ["P", "8i", 0.2401, 0.2401, 0.1189]], "relaxed_in": "r²SCAN", "starting_structure": "a calculated one, made by putting other elements into a structure from the Materials Project or the Crystallography Open Database and relaxing it with the learned potential PET-OMat"}, "values": {"host_band_gap_eV": 1.52, "stable_charges": [1, 0], "transition_levels": [{"charges": "+1/0", "above_valence_band_eV": 1.52, "below_conduction_band_eV": 0.0, "kind": "shallow donor"}]}, "ground_state": {"method": "r²SCAN", "program": "our DFT code", "energy_above_hull_meV_per_atom": 8, "magnetic_order": "none"}, "notes_on_the_results": {"notes": ["VASP then ran DD-RSH-CAM on two of the defect's structures and on the perfect cell, with the atoms held. Those are the states that were stable in r²SCAN or might become so, and the hybrid hasn't tested any other charge. The valence-band top is the perfect cell's highest level, moved by r²SCAN's step from its k-point to the true top, and the gap of 1.5 eV is DD-RSH-CAM's by our DFT code. These values leave out spin–orbit coupling, which narrows the ground state's gap by 0.03 eV. DD-RSH-CAM's share of exact exchange falls from 100% at short range to 10% at long range, which is the inverse of the crystal's electronic permittivity, and is half way between at 0.4 Å.", "As the Fermi level rises through the gap, the defect's charge goes from +1 to 0. (+1/0) is shallow: no deeper state of its electron was found, and a hydrogen-like model with a calculated band mass of 0.11 free-electron masses binds it by under 0.01 eV. No negative state was found to be stable in the gap.", "Counting from the valence-band top, the study from r²SCAN's energies, in HSE06's gap of 1.5 eV, has (+1/0) shallow, under 0.01 eV from the conduction-band bottom by a hydrogen-like model.", "At a charge of +1, it has 4 P at 2.54 Å, where Zn had 4 P at 2.40 Å.", "In DD-RSH-CAM some of the charge is in a band at a charge of 0, so that state is left out.", "At a charge of −1 the extra electrons spread widely from each of the search's usual starting structures that settled in PBEsol, whose conduction band lies too low. So three distorted starting structures were relaxed again at a k-point where that band lies 0.31 eV higher. None gave a settled structure with those electrons localised in the gap. A DX centre isn't ruled out.", "These further numbers aren't settled. A state at a charge of 0 isn't counted, since some of the charge is in a band. If it is counted, then by DD-RSH-CAM's own states, at +1 and 0, (+1/0) lies 0.50 eV inside the conduction band. The energy of so spread an electron depends on the cell. At its one k-point, the perfect crystal's lowest empty level lies 0.81 eV above the conduction-band bottom, and the electron gains up to 0.18 eV by exchange with itself.", "The remaining notes are on the crystal's structure and ground state.", "At its size, the gap in r²SCAN is typically 20 to 40% too narrow, by our tests, and can be under half the real one."]}, "run_times": {"this_property": ["Our DFT code, r²SCAN DFPT permittivity and Born charges with their ground state (8 atoms, 147 k-points, 8×8×8 k-mesh for the density and further k-points of its own for the field's response): 76 s on 16 vCPUs (AMD EPYC).", "Our DFT code, RPA@r²SCAN dielectric matrix at one q-point with its ground state (8 atoms, 4 k-points, 806 empty bands, 150 eV screening cutoff): 12 s on 16 vCPUs (AMD EPYC).", "Our DFT code, DD-RSH-CAM single point (8 atoms, 75 k-points): 26 s on 16 vCPUs (AMD EPYC).", "Our DFT code, DD-RSH-CAM's screened stand-in single point with band energies (8 atoms, 75 k-points, bands at 3 k-points): 81 s on 16 vCPUs (AMD EPYC).", "Our DFT code, r²SCAN single point (8 atoms, 75 k-points): 7 s on 4 vCPUs (AMD EPYC).", "Our DFT code, HSE06 single point with band energies (8 atoms, 75 k-points, bands at 3 k-points): 55 s on 16 vCPUs (AMD EPYC).", "Our DFT code, r²SCAN single point with band energies (8 atoms, 5×5×5 k-mesh, bands at 4 k-points): 8 s on 4 vCPUs (AMD EPYC).", "Our DFT code, r²SCAN DFPT Γ-point phonons, permittivity and Born charges with their ground state (8 atoms, 147 k-points, 8×8×8 k-mesh for the density and further k-points of its own for the field's response): 92 s on 16 vCPUs (AMD EPYC).", "pydefect, finite-size charge corrections, 9 runs: 2 to 3 s each on 4 vCPUs (AMD EPYC), summing to 25 s.", "Its runs, timed or not, include those on the perfect crystal, and the semilocal search for the defect's structures."]}}